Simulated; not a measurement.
{"formula": "Na3B5O9·H2O", "space_group": "Pca2_1", "property": "electric field gradients and quadrupole couplings", "method": {"name": "r²SCAN", "program": "dft", "known_error": "In our tests on 74 crystals, 83 quadrupole couplings of various elements lay typically 10% from the measured ones, and within 25% four times in five, though small ones can be far off."}, "notes": ["The gradients are for atoms at rest. Vzz is the tensor's principal value of largest size. A coupling is the size of eQVzz/h, for the isotope's tabulated quadrupole moment Q (Stone, IAEA, INDC(NDS)-0833, 2021). A site's number counts its element's sites in the structure's order.", "Our tests had no ²H. Where water or a CH₃, NH₃ or NH₄ group turns, a measured coupling is an average, and can be far smaller.", "The remaining notes are on the crystal's structure and ground state.", "The gap in r²SCAN is typically 20 to 30% too narrow, by our tests."], "caution": "Some of these results are doubtful; see the notes after them.", "structure": {"cell": {"a": 11.214, "b": 6.035, "c": 11.093}, "sites": [["Na", "4a", 0.0719, 0.0251, 0], ["Na", "4a", 0.1381, 0.4151, 0.4932], ["Na", "4a", 0.2435, 0.1502, 0.2502], ["H", "4a", 0.1824, 0.9053, 0.4262], ["H", "4a", 0.1814, 0.9157, 0.5682], ["B", "4a", 0.0405, 0.8288, 0.24], ["B", "4a", 0.0403, 0.7756, 0.7511], ["B", "4a", 0.0875, 0.4338, 0.8705], ["B", "4a", 0.1044, 0.5381, 0.0916], ["B", "4a", 0.2475, 0.6363, 0.2558], ["O", "4a", 0.0062, 0.6162, 0.8312], ["O", "4a", 0.0326, 0.7137, 0.1207], ["O", "4a", 0.0425, 0.0721, 0.2131], ["O", "4a", 0.0623, 0.2207, 0.8129], ["O", "4a", 0.0659, 0.3995, 0.0017], ["O", "4a", 0.1526, 0.7768, 0.2996], ["O", "4a", 0.1548, 0.7844, 0.7081], ["O", "4a", 0.203, 0.0026, 0.4964], ["O", "4a", 0.2094, 0.4976, 0.1502], ["O", "4a", 0.2112, 0.4957, 0.8522]], "relaxed_in": "r²SCAN", "starting_structure": "a calculated one from the Materials Project"}, "values": {"sites": {"Na1": {"Vzz_1e21_V_per_m2": -1.72, "asymmetry": 0.58, "isotope": "23Na", "quadrupole_coupling_size_MHz": 4.33, "highest_NQR_line_MHz": 2.28}, "Na2": {"Vzz_1e21_V_per_m2": 1.18, "asymmetry": 0.64, "isotope": "23Na", "quadrupole_coupling_size_MHz": 2.98, "highest_NQR_line_MHz": 1.59}, "Na3": {"Vzz_1e21_V_per_m2": 2.14, "asymmetry": 0.59, "isotope": "23Na", "quadrupole_coupling_size_MHz": 5.39, "highest_NQR_line_MHz": 2.84}, "H1": {"Vzz_1e21_V_per_m2": 2.57, "asymmetry": 0.16, "isotope": "2H", "quadrupole_coupling_size_MHz": 0.177, "highest_NQR_line_MHz": 0.14}, "H2": {"Vzz_1e21_V_per_m2": 3.24, "asymmetry": 0.13, "isotope": "2H", "quadrupole_coupling_size_MHz": 0.224, "highest_NQR_line_MHz": 0.175}, "B1": {"Vzz_1e21_V_per_m2": -0.54, "asymmetry": 0.61, "Vzz_axis": "at 20° to its shortest bond (to O)", "isotope": "11B", "quadrupole_coupling_size_MHz": 0.533, "highest_NQR_line_MHz": 0.283}, "B2": {"Vzz_1e21_V_per_m2": 2.66, "asymmetry": 0.09, "Vzz_axis": "at 89° to its shortest bond (to O)", "isotope": "11B", "quadrupole_coupling_size_MHz": 2.61, "highest_NQR_line_MHz": 1.31}, "B3": {"Vzz_1e21_V_per_m2": -0.47, "asymmetry": 0.64, "Vzz_axis": "at 36° to its shortest bond (to O)", "isotope": "11B", "quadrupole_coupling_size_MHz": 0.462, "highest_NQR_line_MHz": 0.246}, "B4": {"Vzz_1e21_V_per_m2": 2.76, "asymmetry": 0.08, "Vzz_axis": "at 86° to its shortest bond (to O)", "isotope": "11B", "quadrupole_coupling_size_MHz": 2.71, "highest_NQR_line_MHz": 1.36}, "B5": {"Vzz_1e21_V_per_m2": -0.62, "asymmetry": 0.56, "Vzz_axis": "at 31° to its shortest bond (to O)", "isotope": "11B", "quadrupole_coupling_size_MHz": 0.607, "highest_NQR_line_MHz": 0.319}, "O1": {"Vzz_1e21_V_per_m2": 7.76, "asymmetry": 0.31, "isotope": "17O", "quadrupole_coupling_size_MHz": 4.8, "highest_NQR_line_MHz": 1.41}, "O2": {"Vzz_1e21_V_per_m2": 7.44, "asymmetry": 0.47, "isotope": "17O", "quadrupole_coupling_size_MHz": 4.6, "highest_NQR_line_MHz": 1.33}, "O3": {"Vzz_1e21_V_per_m2": 9.48, "asymmetry": 0.87, "isotope": "17O", "quadrupole_coupling_size_MHz": 5.87, "highest_NQR_line_MHz": 1.58}, "O4": {"Vzz_1e21_V_per_m2": 9.51, "asymmetry": 0.68, "isotope": "17O", "quadrupole_coupling_size_MHz": 5.89, "highest_NQR_line_MHz": 1.64}, "O5": {"Vzz_1e21_V_per_m2": 9.42, "asymmetry": 0.97, "isotope": "17O", "quadrupole_coupling_size_MHz": 5.83, "highest_NQR_line_MHz": 1.55}, "O6": {"Vzz_1e21_V_per_m2": 8.97, "asymmetry": 0.95, "isotope": "17O", "quadrupole_coupling_size_MHz": 5.55, "highest_NQR_line_MHz": 1.48}, "O7": {"Vzz_1e21_V_per_m2": 6.96, "asymmetry": 0.31, "isotope": "17O", "quadrupole_coupling_size_MHz": 4.31, "highest_NQR_line_MHz": 1.27}, "O8": {"Vzz_1e21_V_per_m2": -11.8, "asymmetry": 0.87, "isotope": "17O", "quadrupole_coupling_size_MHz": 7.31, "highest_NQR_line_MHz": 1.97}, "O9": {"Vzz_1e21_V_per_m2": 7.39, "asymmetry": 0.16, "isotope": "17O", "quadrupole_coupling_size_MHz": 4.58, "highest_NQR_line_MHz": 1.37}, "O10": {"Vzz_1e21_V_per_m2": 9.14, "asymmetry": 0.68, "isotope": "17O", "quadrupole_coupling_size_MHz": 5.66, "highest_NQR_line_MHz": 1.58}}}, "ground_state": {"method": "r²SCAN", "program": "dft", "energy_above_hull_meV_per_atom": 0, "magnetic_order": "none"}, "notes_on_the_results": {"notes": ["By Löwdin's projections, B2's p orbital along the axis of Vzz holds 0.53 electrons, and the two across it 0.63 each on average; B4's p orbital along the axis of Vzz holds 0.51 electrons, and the two across it 0.63 each on average; B5's p orbital along the axis of Vzz holds 0.59 electrons, and the two across it 0.58 each on average. These counts move charge from anions to cations, so they compare only between sites with like neighbours, and to about 0.03 electron. In our tests an imbalance of under 0.2 electron followed the gradient poorly.", "Where the asymmetry is near 1, Vzz's sign and axis say little."]}, "run_times": {"this_property": ["r²SCAN single point with electric field gradients (80 atoms, 54 k-points): 41 s on 16 vCPUs (AMD EPYC).", "r²SCAN single point (80 atoms, 54 k-points): 64 s on 16 vCPUs (AMD EPYC).", "Together these used 28 vCPU-minutes."]}}